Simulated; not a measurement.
{"property": "capture of carriers at a defect's level", "host": "zinc-blende GaAs", "formula": "GaAs", "space_group": "F-43m", "defect": "As on a site of Ga next to Sn on a site of Ga", "symbol": "As_Ga–Sn_Ga", "level": "(+3/+2)", "series": ["Capture at the levels of As_Ga–Sn_Ga in zinc-blende GaAs", "Capture at the (+3/+2) level of As_Ga in zinc-blende GaAs, alone and with a neighbouring defect", "Capture at the (+3/+2) level of Sn_Ga in zinc-blende GaAs, alone and with a neighbouring defect"], "method": "Every value is calculated by DFT, and not measured, in our plane-wave PAW DFT code. Each is under its method's name: the screened hybrid HSE06; DD-r²SCAN, which is r²SCAN with a share of 1/ε∞ = 0.086 of unscreened exact exchange; the middle-range hybrid HISS; or plain r²SCAN, whose gap is too narrow. The cell has 216 sites, on r²SCAN's lattice, with one mean-value k-point and smooth cutoffs centred on 300 eV (HSE06 and HISS) and 360 eV (DD-r²SCAN and r²SCAN). The defect's runs and the band edges take large frozen cores for As. Each charge's start came from a search of many sites, shapes and spins in r²SCAN and HSE06, on an earlier build. HSE06 relaxed those starts. To find two states that a downhill path joins, one charge's structure is then given the other charge and relaxed. Each method relaxed both states at those spins, and followed each along the line through the minima, with closed shells kept unpolarised. Lower electronic states were searched for at both minima's structures, and not at the other points. The points take a looser SCF tolerance than the default, which moved a test's energy by under 0.2 meV. Where the carrier leaves its orbital on the defect, the difference of the two curves is extended as a straight line. Levels have Kumagai and Oba's correction (Phys. Rev. B 89, 195205), and count from that method's own band edges. The ions beyond the cell are added, as a second vibration that a point charge displaces, to the relaxation energies, Huang–Rhys factors, light, barriers and cross-sections. Cross-sections follow Alkauskas, Yan and Van de Walle (Phys. Rev. B 90, 075202), on each method's anharmonic curves. All take HSE06's electron–phonon coupling with the bands within 26 meV of the edge, uncorrected for the cell's charge, and a point charge's Sommerfeld factor at HSE06's harmonic mean mass. That analysis is by our own code. There is no spin–orbit coupling, dispersion term, vibrational entropy or narrowing of the gap by vibrations.", "lab_check": {"result": "This kind missed most of the marks that were set before it was compared with measurements. Only its levels passed. The figures are HSE06's, mostly for Si, Ge and GaN, and no gate oxide or silicon nitride was checked.", "levels": "Passed in HSE06 and DD-r²SCAN, and missed in the other two. 55 of 57 were found, and missed by 0.13 eV on average (10% of the gap), and by up to 0.67. DD-r²SCAN's missed by 0.13, HISS's by 0.18 and r²SCAN's by 0.28. Differences within a host missed by 0.14 eV, which is 90% of their mean size, though those over 0.2 eV had the right sign in 93% of pairs. The only three in oxides (Ga₂O₃ and ZnO) were all about 0.4 eV too shallow (34 to 71% of their depth). HSE06's gaps of GaN and AlN are 8% too narrow, and the other hybrids' 5 to 16% too wide. Oxides' gaps may be further off.", "relaxation_energies": "Missed. 20 were too large by 0.17 eV on average (53% of the measured mean), as an offset and not a factor, and the other hybrids' were larger still. In GaN about 0.07 eV of that comes from how the measured ones are defined. Changes within a host were good to 28%, and those over 0.1 eV had the right sign in 96% of pairs. Ten phonon energies were 37% too low, largely as they leave out the ions beyond the cell.", "light": "Missed. All 16 energies were too low, by 0.45 eV on average (17%; DD-r²SCAN's missed by 12% and HISS's by 11%) and by up to 1.3 in ZnO, though changes over 0.2 eV within a host all had the right sign. Ten widths in GaN were within 11% on average, but their order was unreliable.", "cross_sections": "Missed badly. 30 of 44 got a value. The 16 that release under three times their relaxation energy were off by a median factor of 10, and by up to 10⁵. The other 14 were off by a median factor of about 6,000, and by up to 10¹⁰ or more, nearly all too low, as were all 7 at attractive centres.", "barriers": "Missed. The cross-sections' own had a value for only 11, which missed by 0.02 eV on average, or as much as their size. Of the 16 classical barriers on the curves, 8 were under 0.1 eV, and the rest were 0.12 to 2.3 eV. So a high barrier or a small cross-section here doesn't show that the real capture is slow."}, "known_error": "A random sample, of 69 levels of 25 defects, was repeated in HSE06 in a cell about twice as large, at one k-point. In gaps over 2 eV the levels moved by 0.3% of the gap on average, the relaxation energies by 1.5% of their mean and the barriers by 5% of theirs. In narrower gaps those were 1.3%, 7% and 27%, the last mostly in a few cases. Cross-sections typically moved under twofold, but at worst by over 10⁵ (in Ge). By the later, fuller set of those repeats, about one in nine distances between the minima, and one in seven Huang–Rhys factors, moved by 10% or more. Searching 26 crossings in all coordinates changed their barriers by about 20% of their mean, and lowered 5 by over 0.1 eV. In a small cell, VASP's HSE06 repeated 172 sums of the two relaxation energies to 0.3% of their mean in the wider gaps, and to 0.5% in the narrower. In one more it ended in another electronic state, and was 55% higher. A barrier that rests on an extended curve is rough. Searching 61 defects again, with three times the random moves, found a lower state at 7 of their 183 stable charges (4%).", "definitions": "Q is the mass-weighted distance along the straight line from the higher charge's minimum (x = 0) to the lower's (x = 1). A charge's relaxation energy is its energy at the other's structure above its own minimum. Its phonon energy is from the cell's curvature along Q about that minimum, and its Huang–Rhys factor counts the phonons in its relaxation. A barrier on the curves is the least classical energy at which the two states meet, with the carrier at its band's edge. Tunnelling or a crossing off the line can make a real activation energy far lower, and a repulsive centre's field adds to it. Marcus's is (released − λ)²/4λ, for the mean relaxation energy λ, where the two are within twofold. A capture is inverted if it releases more than the final charge's relaxation energy. Light's energies are vertical ones, between the level and that band's edge. They're given where they lie in the gap and both charges keep the carrier on the defect, and don't show that it glows. A width is at half height, for a Gaussian. It takes one vibration along the line for all those in the cell, and so is narrower than they would give wherever soft and stiff ones both take part. A cross-section is for direct capture by many phonons alone, into one final structure, and is the coefficient over √(3kT/m), with the density-of-states mass. It leaves out capture through excited or hydrogen-like states, other vibrations, Auger capture and light, so a real one can be far larger. The carrier is taken to be in its band, though many oxides trap holes by themselves. A host's atom between the sites, with an empty site beside it, has sometimes just swung aside by about 1 Å, with its bonds whole. A small v is a vacancy.", "notes_with_values_in_HSE06_unless_they_name_another_method": ["Some of these results are doubtful; see the notes after them."], "band_gap_eV": {"HSE06": 1.35, "DD-r²SCAN": 1.35, "HISS": 1.72, "r²SCAN": 0.96}, "level_above_valence_band_eV": {"HSE06": 0.23, "DD-r²SCAN": 0.16, "HISS": 0.41, "r²SCAN": -0.04}, "distance_between_the_minima_u½Å": {"HSE06": 2.01, "DD-r²SCAN": 2.01, "HISS": 2.08, "r²SCAN": 1.94}, "longest_move_of_an_atom_Å": {"HSE06": 0.11, "DD-r²SCAN": 0.11, "HISS": 0.12, "r²SCAN": 0.1}, "part_of_each_relaxation_energy_from_ions_beyond_the_cell_eV": 0.01, "states": [{"charge": 3, "net_spin_μB": 0, "structure_in_HSE06": "One As lies on a 4-fold site of Ga, with 4 As at 2.47 Å. One Sn lies on a 4-fold site of Ga, with 4 As at 2.58 to 2.64 Å. Those two atoms are 4.09 Å apart.", "relaxation_energy_eV": {"HSE06": 0.17, "DD-r²SCAN": 0.17, "HISS": 0.19, "r²SCAN": 0.15}, "phonon_energy_meV": {"HSE06": 18, "DD-r²SCAN": 18, "HISS": 19, "r²SCAN": 18}, "Huang_Rhys_factor": {"HSE06": 8.9, "DD-r²SCAN": 8.9, "HISS": 9.8, "r²SCAN": 8.1}}, {"charge": 2, "net_spin_μB": 1, "structure_in_HSE06": "One As lies on a 4-fold site of Ga, with 4 As at 2.51 to 2.57 Å. One Sn lies on a 4-fold site of Ga, with 4 As at 2.59 to 2.61 Å. Those two atoms are 4.06 Å apart.", "relaxation_energy_eV": {"HSE06": 0.17, "DD-r²SCAN": 0.17, "HISS": 0.19, "r²SCAN": 0.15}, "phonon_energy_meV": {"HSE06": 18, "DD-r²SCAN": 18, "HISS": 18, "r²SCAN": 18}, "Huang_Rhys_factor": {"HSE06": 9.1, "DD-r²SCAN": 9.1, "HISS": 10.0, "r²SCAN": 8.3}}], "electron_capture": {"reaction": "As_Ga–Sn_Ga(+3) + e⁻ → As_Ga–Sn_Ga(+2)", "centre": "attractive", "energy_released_eV": {"HSE06": 1.12, "DD-r²SCAN": 1.19, "HISS": 1.31, "r²SCAN": 1.0}, "barrier_rests_on_an_extended_curve_in": "HSE06, DD-r²SCAN and r²SCAN", "barrier_on_the_curves_eV": {"HSE06": 1.86, "DD-r²SCAN": 2.14, "HISS": "not found, as too few points count", "r²SCAN": 1.53}, "Marcus's_barrier_eV": {"HSE06": 1.34, "DD-r²SCAN": 1.54, "HISS": 1.6, "r²SCAN": 1.18}, "emitted_light_eV": {"HSE06": 0.95, "DD-r²SCAN": 1.02, "HISS": 1.11, "r²SCAN": 0.85}, "its_width_at_0_K_eV": {"HSE06": 0.13, "DD-r²SCAN": 0.14, "HISS": 0.14, "r²SCAN": 0.13}, "absorbed_light_that_frees_the_carrier_eV": {"HSE06": 1.29, "HISS": 1.5}, "doubts_on_the_cross_section": "In HSE06 the capture releases over three times its relaxation energy, where one vibration gives far too little, and other routes usually take over. An attractive centre often captures much faster through its hydrogen-like states.", "direct_multiphonon_cross_section_at_300_K_cm²": {"HSE06": "under 1e-24", "DD-r²SCAN": "under 1e-24", "r²SCAN": "under 1e-24"}, "in_HSE06": {"coupling_eV_per_u½Å": 0.034, "coupling_taken_at": "As_Ga–Sn_Ga(+2)", "Sommerfeld_factor_at_300_K": 8.8}}, "hole_capture": {"reaction": "As_Ga–Sn_Ga(+2) + h⁺ → As_Ga–Sn_Ga(+3)", "centre": "repulsive", "energy_released_eV": {"HSE06": 0.23, "DD-r²SCAN": 0.16, "HISS": 0.41, "r²SCAN": -0.04}, "barrier_on_the_curves_eV": {"HSE06": 0.01, "DD-r²SCAN": 0.0, "HISS": 0.06, "r²SCAN": 0.06}, "Marcus's_barrier_eV": {"HSE06": 0.01, "DD-r²SCAN": 0.0, "HISS": 0.06, "r²SCAN": 0.06}, "emitted_light_eV": {"HSE06": 0.06, "HISS": 0.22}, "its_width_at_0_K_eV": {"HISS": 0.14}, "absorbed_light_that_frees_the_carrier_eV": {"HSE06": 0.4, "DD-r²SCAN": 0.33, "HISS": 0.6, "r²SCAN": 0.11}, "direct_multiphonon_cross_section_at_300_K_cm²": {"HSE06": 1e-17, "DD-r²SCAN": 8.8e-18, "HISS": 2.4e-18, "r²SCAN": 1.3e-19}, "its_range_among_the_hybrids_in_decades": 0.6, "in_HSE06": {"coupling_eV_per_u½Å": 0.0031, "coupling_taken_at": "As_Ga–Sn_Ga(+3)", "Sommerfeld_factor_at_300_K": 0.019, "coefficient_at_300_K_cm³_per_s": 1.6e-10, "cross_section_cm²": {"150 K": 3.5e-18, "450 K": 1.5e-17}, "its_activation_energy_near_300_K_eV": 0.03}}, "agreement_between_methods": {"the_level_lies": {"in the gap's lower half": "HSE06, DD-r²SCAN and HISS", "outside the gap": "r²SCAN"}, "the_lower_barrier_on_the_curves_is": {"the hole's": "HSE06, DD-r²SCAN and r²SCAN"}, "the_electron's_capture_is": {"inverted": "HSE06, DD-r²SCAN, HISS and r²SCAN"}, "the_hole's_capture_is": {"inverted": "HSE06 and HISS", "not inverted": "DD-r²SCAN and r²SCAN"}, "range_of_λ_among_the_hybrids_as_percent_of_its_mean": 14}, "atoms_in_HSE06": {"orbital_that_takes_the_carrier": "By Löwdin's projections at x = 0.5 and one k-point, which can make like atoms differ, it has 16% on As1 (mostly s), 15% on As5 (mostly p), 14% on As3 (mostly p), 14% on As4 (mostly p) and 10% on As2 (mostly p), and 9% on the half of the atoms that is furthest from the defect.", "bonds_and_near_distances_that_change_most_Å_from_+3_to_+2": ["As5–As1 2.473 → 2.566", "As3–As1 2.472 → 2.538", "As4–As1 2.472 → 2.538", "Ga3–As5 2.533 → 2.481", "Ga2–As5 2.533 → 2.481", "As3–Ga1 2.518 → 2.473"], "columns": "atom | place at x = 0, in Å from the defect's middle | move to x = 1, in Å | moments at x = 0 and 1, in μB | Bader charges likewise", "nearest_atoms": ["As1 | -0.02 1.45 -1.45 | 0.01 -0.01 0.01 | 0.00 0.08 | 0.05 0.16", "Sn1 | 0.02 -1.45 1.45 | -0.04 0.01 -0.01 | 0.00 0.01 | 0.86 0.86", "As2 | -1.47 2.86 -2.86 | 0.00 0.01 -0.01 | 0.00 0.10 | -0.50 -0.58", "As3 | 1.40 2.85 0.01 | 0.04 0.06 0.02 | 0.00 0.15 | -0.50 -0.59", "As4 | 1.40 -0.01 -2.85 | 0.04 -0.02 -0.06 | 0.00 0.15 | -0.50 -0.59", "As5 | -1.53 0.07 -0.07 | -0.09 -0.04 0.04 | 0.00 0.17 | -0.49 -0.58", "As6 | 1.47 -2.94 -0.07 | -0.01 0.02 -0.01 | 0.00 0.00 | -0.76 -0.77", "As7 | 1.47 0.07 2.94 | -0.01 0.01 -0.02 | 0.00 0.00 | -0.76 -0.77", "As8 | -1.53 -2.91 2.91 | 0.00 -0.01 0.01 | 0.00 0.01 | -0.75 -0.77", "Ga1 | 2.84 4.28 -1.48 | 0.01 0.01 0.02 | 0.00 0.01 | 0.81 0.81", "Ga2 | -2.93 -1.48 -1.52 | -0.02 -0.01 0.04 | 0.00 0.01 | 0.81 0.81", "Ga3 | -2.93 1.52 1.48 | -0.02 -0.04 0.01 | 0.00 0.01 | 0.81 0.81"]}, "curves_in_HSE06": {"columns": "x | Q in u½Å | the cell's energy in eV above its own minimum, of As_Ga–Sn_Ga(+3) | of As_Ga–Sn_Ga(+2). Brackets mark a point that the curve leaves out, as one charge's electrons are changing their state there or before it, and a dash one that wasn't obtained.", "points": ["-3.75 | -7.52 | 2.623 | (3.589)", "-2.82 | -5.66 | 1.419 | (2.322)", "-1.90 | -3.81 | 0.616 | 1.319", "-0.94 | -1.90 | 0.147 | 0.588", "0.00 | 0.00 | 0.000 | 0.154", "0.25 | 0.50 | 0.010 | 0.086", "0.50 | 1.00 | 0.039 | 0.038", "0.75 | 1.51 | 0.087 | 0.010", "1.00 | 2.01 | 0.153 | 0.000", "1.95 | 3.92 | 0.568 | 0.138", "2.99 | 6.01 | 1.293 | 0.596", "4.07 | 8.16 | (2.261) | 1.396", "5.20 | 10.44 | – | 2.594"]}, "host_crystal": {"primitive_cell_Å": ["2.8340 -2.8341 0.0000", "-2.8340 0.0000 -2.8340", "2.8340 2.8341 0.0000"], "supercell_matrix": [[3, 6, 3], [3, 0, 3], [3, 0, -3]], "nearest_image_Å": 17, "means_over_directions_in_r²SCAN": {"optical_permittivity": 11.67, "static_permittivity": 13.6, "mean_longitudinal_optical_phonon_meV": 36}, "masses_of_one_band_and_valley_in_HSE06": {"electron": {"density_of_states": 0.061, "harmonic_mean": 0.061}, "hole": {"density_of_states": 0.58, "harmonic_mean": 0.13}}}, "notes_on_the_results": {"notes_with_values_in_HSE06_unless_they_name_another_method": ["In the search for starts this pair at +3 and +2 lay above its separated parts at every Fermi level, so there it isn't bound, and would last only while they can't move.", "In r²SCAN the level lies outside the gap, so one of the two charges would give up its carrier to a band.", "In this host bonds that should be equal can come out slightly unequal. "]}, "run_times": ["HSE06 relaxation and search for lower electronic states in our DFT code, 3 runs (216 atoms): 23 to 32 s each on one H100.", "HSE06 in our DFT code: both charges' relaxations, the points of both curves, and the searches for lower electronic states (216 atoms): 251 s on one H100.", "HSE06 relaxation of the perfect supercell, and band edges in the primitive cell, in our DFT code (216 atoms): 13 s on one H200.", "HSE06 electron–phonon couplings with the band edges in our DFT code (216 atoms): 196 s on one H100.", "DD-r²SCAN in our DFT code: both charges' relaxations, the points of both curves, and the searches for lower electronic states (216 atoms): 395 s on one H100.", "DD-r²SCAN relaxation of the perfect supercell, and band edges in the primitive cell, in our DFT code (216 atoms): 17 s on one H100.", "HISS in our DFT code: both charges' relaxations, the points of both curves, and the searches for lower electronic states (216 atoms): 329 s on one H100.", "HISS relaxation of the perfect supercell, and band edges in the primitive cell, in our DFT code (216 atoms): 24 s on one H100.", "r²SCAN in our DFT code: both charges' relaxations, the points of both curves, and the searches for lower electronic states (216 atoms): 1,971 s on 32 vCPUs (AMD EPYC 9755).", "r²SCAN relaxation of the perfect supercell, and band edges in the primitive cell, in our DFT code (216 atoms): 34 s on 32 vCPUs (AMD EPYC)."]}